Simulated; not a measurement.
{"formula": "SrCaPdAu", "space_group": "Amm2", "property": "relaxed structure and formation energy", "method": {"name": "r²SCAN", "program": "dft", "known_error": "On alloys and other crystals with few anions or none in our tests, it missed measured formation enthalpies by 0.05 eV per atom and volumes by 1.5% on average. Its competing phases and elements may have used any of our builds. Put on one zero, their energies agreed within 0.13 meV per atom in nine of ten, but about one magnetic run in fifty ended in another state."}, "notes": ["A learned potential took the relaxation's first steps, and DFT finished it. No distortion of lower symmetry was looked for, except any that an order of spins or orbitals brings, so the crystal may be unstable against one.", "The values with spin–orbit coupling rest on a further run, with no atom moved. All the others leave it out.", "The hull is built from a list of measured and predicted phases of these elements, in the same method. Most of those were relaxed by a learned potential and then loosely by DFT, which in a few left the potential's cell as it was.", "In our tests the cohesive energies of 22 transition metals missed by 0.4 eV per atom on average, and a compound carries its elements' errors in proportion.", "The states at the Fermi level are averaged over about 0.1 eV.", "The formation energy is relative to fcc Sr (ferromagnetic in r²SCAN, unlike the real metal; the moments lower that metal by about 8 meV per Sr atom), fcc Ca, fcc Pd (ferromagnetic in r²SCAN, unlike the real metal; the moments lower that metal by about 10 meV per Pd atom) and fcc Au.", "Our list of phases has no other structure of this formula, so none was compared."], "values": {"formation_energy_eV_per_atom": -0.746, "energy_above_hull_meV_per_atom": 13, "cohesive_energy_eV_per_atom": 3.6, "band_gap_eV": 0.0, "states_at_fermi_level_per_eV_per_atom": 0.4, "unenhanced_sommerfeld_coefficient_mJ_per_K2_per_mol_of_atoms": 0.95, "density_g_per_cm3": 6.8, "volume_Å3_per_atom": 26.31, "magnetic_order": "none", "formation_energy_with_spin_orbit_eV_per_atom": -0.745, "band_gap_with_spin_orbit_eV": 0.0, "states_at_fermi_level_with_spin_orbit_per_eV_per_atom": 0.39, "dimensions_of_bonding": 3, "is_polar": true, "nearest_neighbours_Å": {"Pd–Au": 2.82, "Ca–Au": 3.13, "Sr–Pd": 3.13}, "neighbours": {"Sr": "3 Pd (1 at 3.13 and 2 at 3.22 Å), 4 Au at 3.17 Å and 6 Ca (2 at 3.87 and 4 at 3.93 Å)", "Ca": "3 Au (2 at 3.13 and 1 at 3.23 Å), 4 Pd at 3.15 Å and 6 Sr (2 at 3.87 and 4 at 3.93 Å)", "Pd": "2 Au at 2.82 Å (107° apart), 3 Sr (1 at 3.13 and 2 at 3.22 Å) and 4 Ca at 3.15 Å", "Au": "2 Pd at 2.82 Å (107° apart), 3 Ca (2 at 3.13 and 1 at 3.23 Å) and 4 Sr at 3.17 Å"}, "lowest_mixture_of_other_formulas": [{"formula": "Ca2PdAu", "space_group": "P2_1/m", "share_of_atoms": 0.5, "formation_energy_eV_per_atom": -0.785, "structure_is_from": "Alexandria"}, {"formula": "Sr2PdAu", "space_group": "P2_1/m", "share_of_atoms": 0.5, "formation_energy_eV_per_atom": -0.735, "structure_is_from": "Alexandria"}], "energy_above_that_mixture_meV_per_atom": 13}, "structure": {"cell": {"a": 4.541, "b": 4.153, "c": 11.162}, "sites": [["Sr", "2a", 0, 0, 0], ["Ca", "2b", 0.5, 0, 0.2804], ["Pd", "2a", 0, 0, 0.72], ["Au", "2b", 0.5, 0, 0.57]], "relaxed_in": "r²SCAN", "before_relaxation": {"source": "a calculated one from the Alexandria database", "space_group": "Amm2", "cell": {"a": 4.597, "b": 4.15, "c": 11.247}, "sites": [["Sr", "2a", 0, 0, 0], ["Ca", "2b", 0.5, 0, 0.2798], ["Pd", "2a", 0, 0, 0.7212], ["Au", "2b", 0.5, 0, 0.5681]]}}, "notes_on_the_results": {"notes": ["No lower state came from starting with parallel spins."]}, "run_times": {"relaxation_and_ground_state": ["The learned potential PET-MAD, first guess at the structure, which DFT may not use (4 atoms): 13 s on 4 vCPUs (AMD EPYC).", "r²SCAN single point, 4 runs (4 atoms): from 9 s (96 k-points, spin-polarised) to 15 s (320 k-points, spin-polarised, light settings) on 4 vCPUs (AMD EPYC), summing to 49 s.", "r²SCAN relaxation (4 atoms, 420 k-points, 4 steps): 19 s on 4 vCPUs (AMD EPYC).", "r²SCAN relaxation (4 atoms, 2,112 k-points, 6 steps): 27 s on 16 vCPUs (AMD EPYC).", "r²SCAN single point with band energies (4 atoms, 400 k-points, bands at 351 k-points): 21 s on 4 vCPUs (AMD EPYC).", "r²SCAN single point with density of states (4 atoms, 1,755 k-points): 14 s on 16 vCPUs (AMD EPYC).", "r²SCAN+SOC single point with density of states (4 atoms, 1,755 k-points): 53 s on 16 vCPUs (AMD EPYC).", "Together these used 32 vCPU-minutes."]}}